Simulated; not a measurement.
{"stack_from_the_bottom_up": "Al3Sc(111) | about 12 F atoms per nm² | Al3Sc(111)", "subject": "The electrical resistance and the adhesion of a join that holds foreign atoms, such as an etch, a precursor or the air leaves, as at the floor of a via in a chip's wiring.", "series": ["Conductors on both sides of about 12 F atoms per nm² (what changes is the conductor)", "F between two crystals of Al3Sc(111) (what changes is its amount)", "About 12 foreign atoms per nm² between two crystals of Al3Sc(111) (what changes is their element)"], "method": {"structure": "Plane-wave PAW r²SCAN in our DFT code, at 0 K, with a smooth cutoff centred on 570 eV and no spin–orbit coupling. The slab has 142 atoms and 87 Å², with vacuum beyond it and a dipole correction. Its crystals share one plane lattice, at which each bulk was relaxed along the normal. Each lead's outer planes keep that bulk's spacing, and the upper ones move as one block. The rest was relaxed with 12 k-points in the plane and 0.2 eV of Gaussian smearing, without spin.", "search": "The learned potentials PET-MAD-XS and PET-MAD proposed forms, in 2,925 relaxations and short anneals. Those varied each crystal's translation and twin, the foreign atoms' places, those of a compound's unlike atoms, and the number of each lead's atoms at its face (by whole formula units), which come from or go to its bulk. The first, independent searches ended 0.02, 0.03, 0.04 and 0.06 J/m² over PET-MAD's lowest, and others went on from their forms, so a lower one may well exist. r²SCAN relaxed 13 forms, and the lowest that kept both leads' crystals whole is given. The faces, their orientation and the repeat were chosen, and the foreign atoms were kept at the join and from forming a gas's molecules, so their loss wasn't tried.", "resistance": "Landauer transmission at zero bias between two semi-infinite perfect crystals, from plane-wave PAW DFT in our DFT code, in r²SCAN, PBEsol and LAK (the meta-GGA of Lebeda, Aschebrock and Kümmel), all on one structure. The junction's potential comes from a slab of 238 atoms, with about 15 Å or more of each crystal, k-points that span 38 Å or more, a Gaussian smearing of 0.1 eV and no search for lower electronic states. Each crystal's potential comes from a bulk run of its own. The plane waves fade out smoothly around 570 eV in r²SCAN, 510 eV in PBEsol and 570 eV in LAK. The conductance per area, G, is averaged over the electrons' energies at 300 K, with the atoms at rest, and is summed over 74 inequivalent k-points in r²SCAN, on a fixed mesh of 12×12. With G₁ and G₂ the perfect crystals' ballistic conductances, the specific resistance is 1/G − (1/G₁ + 1/G₂)/2, a formula that takes the arriving electrons' directions to be randomised. 1 fΩ m² is 10⁻¹⁵ Ω m².", "adhesion": "The work of separation is the least that was found for a cut at the join, with the foreign atoms free to take any place on either face, so a fast crack may need more. The leads' atoms only relax after each such move, though that can rebuild a face. None comes from or goes to the bulk on parting, so the faces keep any vacancies of the join. The potentials relaxed 1,053 partings, and r²SCAN their best 6. Those came from two independent searches, whose works agreed within 0.01 J/m². They tried other places for the foreign atoms only in cuts that ran among them or within about a plane of the nearest, though then from any depth, and only relaxed the other cuts. Each half keeps the stack's plane lattice, and was shaken and relaxed by r²SCAN, with no other search for reconstructions. The energies are single points with 22 k-points and 0.15 eV of smearing, extrapolated to none, each with a search for lower electronic states, which tries other magnetic orders in r²SCAN only. PBEsol and RPBE use r²SCAN's structures, scaled evenly to their own mean volume of the two leads."}, "checks_and_errors": {"resistance": "This method missed its lab check. On sharp joins of 27 pairs of elemental metals, the main method differed from the resistances measured in cold, mostly sputtered multilayers by a factor of 1.8 on average, with 16 too high, and several off by over threefold. A magnet counted by a quarter of the sum of its two spins' resistances. Without the 4 pairs that mix most in those samples the mean factor was 1.6. Where two pairs' measurements differ by over 75%, it ordered them rightly 83% of the time. Through a layer of h-BN it was many orders of magnitude under the one measurement, whose transferred sheet may not have been in clean contact. We found no usable measurement for a conducting liner, a residue or a compound's join. As a second code, SIESTA with TBtrans repeated 88 of our smaller junctions in PBEsol, on the same structures and by the same formula. Of those, 53 had a liner or residue, and 81 were drawn at random. It gave no result on 2 more. It hadn't finished 2 more. Our DFT code's whole resistance differed from SIESTA's by a median 1.9%, and by at most 17%.", "adhesion": "Works of adhesion missed our lab check, on 12 similar pairs, nearly all with Cu. Clean cells at 0 K differed from the measurements, most of which were made hot, by 99% of their size on average (10 too high).", "our_tests_of_these_stacks": "In 12 stacks, longer leads with refined k-points moved the resistance by under 4%, but by 9% through graphene. In eight, denser k-points moved the work by under 1%. The structure is far less sure. Nearly tied forms have differed twofold in resistance. In ten such joins a repeat of 1.6 to 2 times the area, with nearly the same amount, changed the resistance by a median 11% and by up to 33%. It changed the work by a median 11% and by up to 43%, except that the weakest join's doubled. Those changes include any misses of the searches. In 12 drawn at random, a search of twice the effort from another seed ended over 0.01 J/m² lower twice and higher twice, by up to 0.09 J/m² (about 4% of a typical work). ", "limits": "A join with foreign atoms is in the lowest form that was found with the conductors' faces free to rearrange, and not as a process would leave it. Leads of one conductor are aligned or twinned, so their clean join has no ordinary grain boundary and little or no resistance, whereas two conductors' has its own. The repeat is too small for wide islands. Semilocal functionals can make an oxide or a halide conduct too well."}, "layers_in_r²SCAN": {"lower Al3Sc": {"crystal": "L12", "surface_cells": 3, "principal_strains_in_the_plane_percent": [0.0, 0.0], "strain_along_the_normal_percent": 0.0}, "F": {"atoms": {"F": 10}, "atoms_per_nm2": 11.5, "range_of_their_heights_A": 2.48}, "upper Al3Sc": {"crystal": "L12", "surface_cells": 3, "principal_strains_in_the_plane_percent": [0.0, 0.0], "strain_along_the_normal_percent": 0.0, "least_angle_between_its_closest_rows_and_those_of_the_crystal_below_deg": 0, "orientation": "the lower lead's, turned by 180° about the normal"}, "the_conductor's_atoms_at_the_join_beyond_two_perfect_faces": 12}, "resistance": {"by_method": {"r²SCAN": {"specific_resistance_fOhm_m2": 3.57, "conductance_per_fOhm_m2": 0.1843, "perfect_crystal's_ballistic_conductance_per_fOhm_m2": 0.54, "percent_of_channels_reflected": 65.8, "change_in_the_resistance_on_every_other_k_point_percent": 0.4}, "PBEsol": {"specific_resistance_fOhm_m2": 3.43, "conductance_per_fOhm_m2": 0.1896, "perfect_crystal's_ballistic_conductance_per_fOhm_m2": 0.541, "percent_of_channels_reflected": 65.0, "change_in_the_resistance_on_every_other_k_point_percent": 0.0}, "LAK": {"specific_resistance_fOhm_m2": 3.66, "conductance_per_fOhm_m2": 0.1813, "perfect_crystal's_ballistic_conductance_per_fOhm_m2": 0.54, "percent_of_channels_reflected": 66.4, "change_in_the_resistance_on_every_other_k_point_percent": -0.3}}, "range_across_methods_as_percent_of_their_mean": 6.6, "what_it_adds_to_a_via_of_10_by_10_nm_in_r²SCAN_ohm": 35.7}, "adhesion": {"the weakest cut": {"work_of_separation_J_m2": {"r²SCAN": 0.91, "PBEsol": 0.9, "RPBE": 0.48}, "F_atoms_on_each_half": {"lower": 0, "upper": 10}, "outer_layers_of_each_relaxed_half_ending_at_its_face": {"lower": "9 Al + 3 Sc / 9 Al + 3 Sc", "upper": "7 Al + 1 F + 1 Sc (over 0.7 Å) / 8 F + 2 Al + 2 Sc (over 2.4 Å) / 1 F"}, "work_functions_of_the_parted_faces_in_r²SCAN_eV": {"lower half": 4.31, "upper half": 4.24}}}, "other_low_forms": [{"r²SCAN_energy_over_the_given_form_J_m2": 0.011, "r²SCAN_specific_resistance_fOhm_m2": 3.53}, {"r²SCAN_energy_over_the_given_form_J_m2": 0.011, "r²SCAN_specific_resistance_fOhm_m2": 3.55}], "with_copper_for_comparison": {"Cu(111) | about 12 F atoms per nm² | Cu(111)": {"specific_resistance_fOhm_m2": {"r²SCAN": 7.28, "PBEsol": 5.75, "LAK": 8.0}, "work_of_separation_J_m2": {"r²SCAN": 0.87, "PBEsol": 0.69, "RPBE": 0.22}}}, "bonds_and_charges_in_r²SCAN": {"F": {"its_atoms": {"F": {"atoms": 10}}, "their_neighbours": {"F-F": {"shortest_A": 2.41}, "F-Al": {"shortest_A": 1.74, "within_2.14_A": {"for_each_atom": 0.8, "mean_A": 1.81}}, "F-Sc": {"shortest_A": 1.99, "within_2.42_A": {"for_each_atom": 1.5, "mean_A": 2.13}}}, "the_leads'_atoms_within_its_range_of_heights": {"Al": {"atoms": 8}, "Sc": {"atoms": 3}}, "the_leads'_atoms_that_it_touches_beyond_that_range": {"Sc": {"atoms": 4}}}, "the leads' deeper relaxed planes": {"lower Al3Sc": {"Al": {"atoms": 18}, "Sc": {"atoms": 6}}, "upper Al3Sc": {"Sc": {"atoms": 6}, "Al": {"atoms": 18}}}}, "notes": ["From the bottom up, the repeat's layers of atoms around the F are 9 Al + 3 Sc / 10 F + 9 Al + 3 Sc (over 2.5 Å) / 9 Al + 3 Sc, with 3.5 and 3.4 Å between their mean heights. The plane there that the fewest bonds between the leads' atoms cross has 26% as many as in the lower crystal, counting a bond as fading from 2.98 to 3.32 Å.", "On parting, 7 Al + 3 Sc of the leads moved by over 1 Å (up to 4.4), and the work includes whatever that rebuilding gains."], "structure": {"about": "The relaxed slab. Its first 24 atoms and its next 24 are perfect crystal, which the lower and the upper lead continue.", "cell_A": [[10.0101, 0.0, 0.0], [-5.005, 8.669, 0.0], [0.0, 0.0, 39.0]], "atoms_A": [["Al", -1.668, 5.779, 8.859], ["Al", 3.337, 2.89, 8.859], ["Al", 8.342, 0.0, 8.859], ["Al", 0.834, 1.445, 8.859], ["Al", 0.834, 7.224, 8.859], ["Al", 5.839, 4.334, 8.859], ["Al", 0.834, 4.334, 8.859], ["Al", 5.839, 1.445, 8.859], ["Al", -4.171, 7.224, 8.859], ["Sc", -1.668, 2.89, 8.859], ["Sc", 3.337, 0.0, 8.859], ["Sc", 3.337, 5.779, 8.859], ["Al", 1.668, 0.0, 6.5], ["Al", 1.668, 5.779, 6.5], ["Al", 6.673, 2.89, 6.5], ["Al", -0.834, 4.334, 6.5], ["Al", 4.171, 1.445, 6.5], ["Al", 4.171, 7.224, 6.5], ["Al", -0.834, 7.224, 6.5], ["Al", 4.171, 4.334, 6.5], ["Al", -0.834, 1.445, 6.5], ["Sc", -3.337, 5.779, 6.5], ["Sc", 1.668, 2.89, 6.5], ["Sc", 6.673, 0.0, 6.5], ["Sc", 2.492, 1.262, 29.957], ["Sc", 7.497, 4.152, 29.957], ["Sc", 2.492, 7.041, 29.957], ["Al", 4.994, 8.486, 29.957], ["Al", 4.994, 2.707, 29.957], ["Al", -0.011, 5.596, 29.957], ["Al", -0.011, 2.707, 29.957], ["Al", 4.994, 5.596, 29.957], ["Al", -0.011, 8.486, 29.957], ["Al", -2.513, 7.041, 29.957], ["Al", 7.497, 1.262, 29.957], ["Al", 2.492, 4.152, 29.957], ["Sc", 0.824, 4.152, 32.317], ["Sc", 5.829, 7.041, 32.317], ["Sc", 5.829, 1.262, 32.317], ["Al", 8.331, 2.707, 32.317], ["Al", 3.326, 5.596, 32.317], ["Al", -1.679, 8.486, 32.317], ["Al", -1.679, 5.596, 32.317], ["Al", 3.326, 8.486, 32.317], ["Al", 3.326, 2.707, 32.317], ["Al", 0.824, 1.262, 32.317], ["Al", 5.829, 4.152, 32.317], ["Al", 0.824, 7.041, 32.317], ["Al", -1.611, 5.847, 15.943], ["Al", 3.303, 2.883, 15.951], ["Al", 8.295, 0.018, 15.99], ["Al", 0.807, 1.442, 15.994], ["Al", 0.807, 7.212, 15.968], ["Al", 5.847, 4.322, 16.051], ["Al", 0.841, 4.383, 15.989], ["Al", 5.866, 1.451, 15.908], ["Al", -4.171, 7.254, 16.056], ["Sc", -1.651, 2.932, 16.156], ["Sc", 3.339, 0.051, 16.092], ["Sc", 3.362, 5.77, 15.891], ["Al", 1.653, 0.011, 13.637], ["Al", 1.632, 5.779, 13.612], ["Al", 6.679, 2.894, 13.628], ["Al", -0.844, 4.344, 13.637], ["Al", 4.175, 1.442, 13.605], ["Al", 4.189, 7.264, 13.62], ["Al", -0.845, 7.229, 13.609], ["Al", 4.188, 4.306, 13.596], ["Al", -0.831, 1.449, 13.647], ["Sc", 6.657, 5.786, 13.608], ["Sc", 1.67, 2.895, 13.575], ["Sc", 1.675, 8.659, 13.555], ["Al", -0.005, 2.89, 11.233], ["Al", 4.999, 0.001, 11.224], ["Al", 5.01, 5.779, 11.23], ["Al", -2.5, 7.228, 11.239], ["Al", 2.505, 4.336, 11.226], ["Al", 7.513, 1.456, 11.232], ["Al", 2.502, 1.439, 11.228], ["Al", 2.505, 7.223, 11.219], ["Al", -2.498, 4.335, 11.239], ["Sc", -0.001, 0.002, 11.248], ["Sc", -0.001, 5.778, 11.235], ["Sc", 5.007, 2.886, 11.237], ["Sc", 2.524, 1.249, 22.804], ["Sc", 7.508, 4.159, 22.7], ["Sc", 2.491, 7.052, 22.905], ["Al", 5.011, 8.487, 22.77], ["Al", 5.034, 2.706, 22.821], ["Al", -0.02, 5.607, 22.74], ["Al", -0.003, 2.663, 22.787], ["Al", 5.024, 5.598, 22.914], ["Al", -0.016, 8.47, 22.852], ["Al", -2.517, 7.058, 22.825], ["Al", 7.529, 1.269, 22.863], ["Al", 2.457, 4.14, 22.871], ["Sc", 0.823, 4.16, 25.215], ["Sc", 5.829, 7.047, 25.257], ["Sc", 5.827, 1.26, 25.256], ["Al", 8.327, 2.724, 25.2], ["Al", 3.334, 5.595, 25.228], ["Al", -1.682, 8.48, 25.201], ["Al", -1.686, 5.597, 25.187], ["Al", 3.341, 8.52, 25.193], ["Al", 3.337, 2.715, 25.194], ["Al", 0.819, 1.273, 25.186], ["Al", 5.829, 4.149, 25.195], ["Al", 0.79, 7.041, 25.193], ["Sc", -0.846, 7.04, 27.566], ["Sc", 9.168, 1.264, 27.567], ["Sc", 4.161, 4.149, 27.564], ["Al", 6.672, 5.588, 27.588], ["Al", 1.662, 8.482, 27.589], ["Al", 1.657, 2.703, 27.582], ["Al", -3.342, 8.49, 27.592], ["Al", 6.671, 2.715, 27.59], ["Al", 1.655, 5.592, 27.591], ["Al", -0.849, 4.15, 27.588], ["Al", 4.161, 7.04, 27.595], ["Al", 4.161, 1.262, 27.594], ["Al", 2.339, 6.878, 18.238], ["F", 8.016, 0.939, 19.573], ["F", -1.755, 6.095, 19.201], ["Al", 4.129, 4.205, 20.706], ["F", 6.328, 2.91, 19.136], ["Al", 4.952, 5.677, 18.309], ["F", -1.484, 3.558, 18.19], ["F", 2.694, 1.335, 20.575], ["Al", 1.584, 5.647, 20.503], ["F", 0.436, 1.931, 19.439], ["Al", 1.552, 2.836, 20.442], ["Al", 7.286, 4.498, 18.989], ["Al", 2.582, 4.214, 18.296], ["Al", 4.119, 6.802, 20.616], ["Sc", 4.671, 2.081, 18.416], ["Sc", -1.684, 7.938, 20.096], ["F", -3.558, 8.111, 19.419], ["F", 5.341, 0.491, 19.835], ["Sc", 9.749, 0.203, 18.562], ["Al", 1.937, 8.516, 20.481], ["F", -2.347, 4.212, 20.668], ["F", 3.534, 0.3, 18.236]]}, "run_times": ["r²SCAN relaxation of a bulk crystal, in our DFT code (4 atoms): 14 s on 16 vCPUs (AMD EPYC).", "r²SCAN relaxation of the bulk crystals on their common plane lattice, in our DFT code (4 atoms): 26 s on 16 vCPUs (AMD EPYC).", "search for the stack's forms with the learned potentials PET-MAD-XS and PET-MAD, 10 runs (138 to 142 atoms): 1,546 to 5,790 s each on 16 vCPUs (AMD EPYC).", "r²SCAN relaxation of the stack, in our DFT code, 12 runs (142 atoms): 21 to 40 s each on one H100.", "r²SCAN single point of a strained bulk crystal, in our DFT code (4 atoms): 45 s on 16 vCPUs (AMD EPYC).", "r²SCAN relaxation of the stack, in our DFT code (138 atoms): 728 s on 16 vCPUs (AMD EPYC).", "r²SCAN single point, in our DFT code, 3 runs (142 atoms): 54 to 72 s each on one H100.", "search for the weakest cut with the learned potentials PET-MAD-XS and PET-MAD, 2 runs (142 atoms): 418 to 819 s each on 16 vCPUs (AMD EPYC).", "r²SCAN relaxation of one of the parted halves, in our DFT code, 12 runs (60 to 82 atoms): 78 to 501 s each on 16 vCPUs (AMD EPYC, Intel Xeon).", "r²SCAN single point, in our DFT code, 2 runs (60 to 82 atoms): 2,231 to 2,602 s each on 16 vCPUs (Intel Xeon).", "PBEsol relaxation of a bulk crystal, in our DFT code (4 atoms): 19 s on 16 vCPUs (AMD EPYC).", "PBEsol single point, in our DFT code, 2 runs (60 to 82 atoms): 308 to 524 s each on 16 vCPUs (Intel Xeon).", "RPBE relaxation of a bulk crystal, in our DFT code (4 atoms): 18 s on 16 vCPUs (AMD EPYC).", "RPBE single point, in our DFT code, 2 runs (60 to 82 atoms): 417 to 572 s each on 16 vCPUs (Intel Xeon).", "PBEsol single point, in our DFT code (142 atoms): 34 s on one H100.", "RPBE single point, in our DFT code (142 atoms): 33 s on one H100.", "r²SCAN transmission in our DFT code, 3 runs (238 atoms): 112 to 128 s each on one H100.", "PBEsol transmission in our DFT code (238 atoms): 103 s on one H100.", "LAK transmission in our DFT code (238 atoms): 114 s on one H100."]}